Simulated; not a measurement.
{"series": "Wet etching by H₂SO₄, with 3 further water molecules: Si(OH)–NHSiH₃, with OH or NHSiH₃ on the centre", "what_changes": "the number of NHSiH₃ groups on the centre", "about": "These values are gathered from the members' own records, and the series may have further members that aren't given here. A pair of members is compared in the methods that have both. The methods disagree on it if two put it in opposite orders, each by more than any stated margin, and it's otherwise too close to tell if one is within that margin. Signs are counted likewise. A percentage is null where the mean size is within the margin. Agreement between methods doesn't show that they're right.", "quantities": [{"quantity": "the free-energy barrier at 25 °C, in kJ/mol, as the largest rise from the separate reactants, their complex or an intermediate", "methods_and_checks": ["Each cluster is a free molecule, whose name gives the bond that breaks after a dash, or as atoms 1 and 2 of its SMILES, and one step's rate isn't a film's etch rate. The functionals' values are def2-TZVPD single points by PySCF 2.15.1, in SMD water unless another continuum is named, on B3LYP-D4's structures, which a learned potential proposed, and with B3LYP-D4's vibrations. Any CCSD(T) is Psi4 1.11's DLPNO, with MP2's correction to the basis limit and ωB97M-V's solvation. The separate reactants are the cluster alone, and the etchant with its waters, each at 1 mol/L but for water, which is pure. Every method's barrier is along the path whose top is the lowest found by ωB97M-V, though it may start from a minimum beside that path, and every method's highest free energy is on that same path, which needn't be the lowest by the other methods. These calculations missed their check against measurements. ωB97M-V's barriers are 13 kJ/mol (17%) off on average for molecules in water, and order 49 of 53 clearly different pairs rightly, but its differences are about as far off as the measured ones are large. Against films' etch rates it's 27 kJ/mol (30%) off for Si, Ge and their compounds, and 44 (54%) too low for metals' oxides. It orders only 24 of 35 clear pairs of films rightly, and wrongly makes nitride faster than silica in dilute HF, and Ge slower than Si in H₂O₂.", "The etchant's parts start together, and the cost of bringing them together from a dilute bath is left out."], "members": [{"member": "Si(OH)₃–NHSiH₃", "note": "Associative. Its zero leaves out the coming together of HSO₄⁻ and H₃O⁺ from a dilute bath, whose free energy is +21 kJ/mol by ωB97M-V at 1 mol/L, from three waters round each.", "ωB97M-V": 29.0, "PBE0-D3(BJ)": 29.0, "r²SCAN-D4": 25.9, "LC-ωPBE-D3(BJ)": 29.6, "ωB97M-V in C-PCM": 29.7}, {"member": "Si(NHSiH₃)₂(OH)–NHSiH₃", "note": "Associative. Its zero leaves out the coming together of HSO₄⁻ and H₃O⁺ from a dilute bath, whose free energy is +21 kJ/mol by ωB97M-V at 1 mol/L, from three waters round each.", "ωB97M-V": 19.1, "PBE0-D3(BJ)": 27.6, "r²SCAN-D4": 24.3, "LC-ωPBE-D3(BJ)": 24.5, "ωB97M-V in C-PCM": 21.0}], "agreement": {"margin": 4.0, "all methods": {"on_each_member's_sign": {"agree": 2, "disagree": 0}, "on_each_pair's_order": {"agree": 0, "disagree": 0, "too_close_to_tell": 1}}, "PBE0-D3(BJ) against ωB97M-V": {"on_each_member's_sign": {"agree": 2, "disagree": 0}, "on_each_pair's_order": {"agree": 0, "disagree": 0, "too_close_to_tell": 1}, "mean_difference": 4.25, "mean_absolute_difference_as_percent_of_the_mean_size": 17.7, "mean_absolute_difference_in_changes_between_members_as_percent_of_their_mean_size": 85.9}, "r²SCAN-D4 against ωB97M-V": {"on_each_member's_sign": {"agree": 2, "disagree": 0}, "on_each_pair's_order": {"agree": 0, "disagree": 0, "too_close_to_tell": 1}, "mean_difference": 1.05, "mean_absolute_difference_as_percent_of_the_mean_size": 17.3, "mean_absolute_difference_in_changes_between_members_as_percent_of_their_mean_size": 83.8}, "LC-ωPBE-D3(BJ) against ωB97M-V": {"on_each_member's_sign": {"agree": 2, "disagree": 0}, "on_each_pair's_order": {"agree": 1, "disagree": 0}, "mean_difference": 3.0, "mean_absolute_difference_as_percent_of_the_mean_size": 12.5, "mean_absolute_difference_in_changes_between_members_as_percent_of_their_mean_size": 48.5}, "ωB97M-V in C-PCM against ωB97M-V": {"on_each_member's_sign": {"agree": 2, "disagree": 0}, "on_each_pair's_order": {"agree": 1, "disagree": 0}, "mean_difference": 1.3, "mean_absolute_difference_as_percent_of_the_mean_size": 5.4, "mean_absolute_difference_in_changes_between_members_as_percent_of_their_mean_size": 12.1}}}, {"quantity": "the path's highest free energy above the separate reactants at 25 °C, in kJ/mol", "methods_and_checks": ["Each cluster is a free molecule, whose name gives the bond that breaks after a dash, or as atoms 1 and 2 of its SMILES, and one step's rate isn't a film's etch rate. The functionals' values are def2-TZVPD single points by PySCF 2.15.1, in SMD water unless another continuum is named, on B3LYP-D4's structures, which a learned potential proposed, and with B3LYP-D4's vibrations. Any CCSD(T) is Psi4 1.11's DLPNO, with MP2's correction to the basis limit and ωB97M-V's solvation. The separate reactants are the cluster alone, and the etchant with its waters, each at 1 mol/L but for water, which is pure. Every method's barrier is along the path whose top is the lowest found by ωB97M-V, though it may start from a minimum beside that path, and every method's highest free energy is on that same path, which needn't be the lowest by the other methods. These calculations missed their check against measurements. ωB97M-V's barriers are 13 kJ/mol (17%) off on average for molecules in water, and order 49 of 53 clearly different pairs rightly, but its differences are about as far off as the measured ones are large. Against films' etch rates it's 27 kJ/mol (30%) off for Si, Ge and their compounds, and 44 (54%) too low for metals' oxides. It orders only 24 of 35 clear pairs of films rightly, and wrongly makes nitride faster than silica in dilute HF, and Ge slower than Si in H₂O₂.", "The etchant's parts start together, and the cost of bringing them together from a dilute bath is left out."], "members": [{"member": "Si(OH)₃–NHSiH₃", "ωB97M-V": 29.0, "PBE0-D3(BJ)": 28.8, "r²SCAN-D4": 25.9, "LC-ωPBE-D3(BJ)": 29.6, "ωB97M-V in C-PCM": 23.0}, {"member": "Si(NHSiH₃)₂(OH)–NHSiH₃", "ωB97M-V": 19.1, "PBE0-D3(BJ)": 25.1, "r²SCAN-D4": 24.3, "LC-ωPBE-D3(BJ)": 20.3, "ωB97M-V in C-PCM": 11.3}], "agreement": {"margin": 4.0, "all methods": {"on_each_member's_sign": {"agree": 2, "disagree": 0}, "on_each_pair's_order": {"agree": 0, "disagree": 0, "too_close_to_tell": 1}}, "PBE0-D3(BJ) against ωB97M-V": {"on_each_member's_sign": {"agree": 2, "disagree": 0}, "on_each_pair's_order": {"agree": 0, "disagree": 0, "too_close_to_tell": 1}, "mean_difference": 2.9, "mean_absolute_difference_as_percent_of_the_mean_size": 12.9, "mean_absolute_difference_in_changes_between_members_as_percent_of_their_mean_size": 62.6}, "r²SCAN-D4 against ωB97M-V": {"on_each_member's_sign": {"agree": 2, "disagree": 0}, "on_each_pair's_order": {"agree": 0, "disagree": 0, "too_close_to_tell": 1}, "mean_difference": 1.05, "mean_absolute_difference_as_percent_of_the_mean_size": 17.3, "mean_absolute_difference_in_changes_between_members_as_percent_of_their_mean_size": 83.8}, "LC-ωPBE-D3(BJ) against ωB97M-V": {"on_each_member's_sign": {"agree": 2, "disagree": 0}, "on_each_pair's_order": {"agree": 1, "disagree": 0}, "mean_difference": 0.9, "mean_absolute_difference_as_percent_of_the_mean_size": 3.7, "mean_absolute_difference_in_changes_between_members_as_percent_of_their_mean_size": 6.1}, "ωB97M-V in C-PCM against ωB97M-V": {"on_each_member's_sign": {"agree": 2, "disagree": 0}, "on_each_pair's_order": {"agree": 1, "disagree": 0}, "mean_difference": -6.9, "mean_absolute_difference_as_percent_of_the_mean_size": 28.7, "mean_absolute_difference_in_changes_between_members_as_percent_of_their_mean_size": 18.2}}}, {"quantity": "the free energy of the whole reaction with the neutral reagent, between separate molecules with no explicit water at 25 °C, in kJ/mol", "methods_and_checks": ["Each cluster is a free molecule, whose name gives the bond that breaks after a dash, or as atoms 1 and 2 of its SMILES, and one step's rate isn't a film's etch rate. The functionals' values are def2-TZVPD single points by PySCF 2.15.1, in SMD water unless another continuum is named, on B3LYP-D4's structures, which a learned potential proposed, and with B3LYP-D4's vibrations. Any CCSD(T) is Psi4 1.11's DLPNO, with MP2's correction to the basis limit and ωB97M-V's solvation. The separate reactants are the cluster alone, and the etchant with its waters, each at 1 mol/L but for water, which is pure.", "Against eight measured equilibria, ωB97M-V's net reactions are 28 kJ/mol (109%) too favourable for the four in which HF replaces a borate's OH, and 6 (47%) off on average for the rest."], "members": [{"member": "Si(OH)₃–NHSiH₃", "ωB97M-V": -23.0, "PBE0-D3(BJ)": -20.9, "r²SCAN-D4": -25.3, "LC-ωPBE-D3(BJ)": -20.6, "CCSD(T)": -23.3, "ωB97M-V in C-PCM": -27.2}, {"member": "Si(NHSiH₃)₂(OH)–NHSiH₃", "note": "The form of O=S(=O)(O)O[Si](O)(N[SiH3])N[SiH3] that is used has NH₂(Si)(Si) and O(S) in place of the named form's NH(Si)(Si) and OH(S), since none was found that is clearly lower by ωB97M-V.", "ωB97M-V": -54.1, "PBE0-D3(BJ)": -52.9, "r²SCAN-D4": -56.5, "LC-ωPBE-D3(BJ)": -54.6, "CCSD(T)": -55.3, "ωB97M-V in C-PCM": -48.5}], "agreement": {"margin": 4.0, "all methods": {"on_each_member's_sign": {"agree": 2, "disagree": 0}, "on_each_pair's_order": {"agree": 1, "disagree": 0}}, "PBE0-D3(BJ) against ωB97M-V": {"on_each_member's_sign": {"agree": 2, "disagree": 0}, "on_each_pair's_order": {"agree": 1, "disagree": 0}, "mean_difference": 1.65, "mean_absolute_difference_as_percent_of_the_mean_size": 4.3, "mean_absolute_difference_in_changes_between_members_as_percent_of_their_mean_size": 2.9}, "r²SCAN-D4 against ωB97M-V": {"on_each_member's_sign": {"agree": 2, "disagree": 0}, "on_each_pair's_order": {"agree": 1, "disagree": 0}, "mean_difference": -2.35, "mean_absolute_difference_as_percent_of_the_mean_size": 6.1, "mean_absolute_difference_in_changes_between_members_as_percent_of_their_mean_size": 0.3}, "LC-ωPBE-D3(BJ) against ωB97M-V": {"on_each_member's_sign": {"agree": 2, "disagree": 0}, "on_each_pair's_order": {"agree": 1, "disagree": 0}, "mean_difference": 0.95, "mean_absolute_difference_as_percent_of_the_mean_size": 3.8, "mean_absolute_difference_in_changes_between_members_as_percent_of_their_mean_size": 9.3}, "CCSD(T) against ωB97M-V": {"on_each_member's_sign": {"agree": 2, "disagree": 0}, "on_each_pair's_order": {"agree": 1, "disagree": 0}, "mean_difference": -0.75, "mean_absolute_difference_as_percent_of_the_mean_size": 1.9, "mean_absolute_difference_in_changes_between_members_as_percent_of_their_mean_size": 2.9}, "ωB97M-V in C-PCM against ωB97M-V": {"on_each_member's_sign": {"agree": 2, "disagree": 0}, "on_each_pair's_order": {"agree": 1, "disagree": 0}, "mean_difference": 0.7, "mean_absolute_difference_as_percent_of_the_mean_size": 12.7, "mean_absolute_difference_in_changes_between_members_as_percent_of_their_mean_size": 31.5}}}]}